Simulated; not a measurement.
{"series": "C between two crystals of C54 TiSi2(001)", "what_changes": "its amount", "about": "These values are gathered from the members' own records, and the series may have further members that aren't given here. A pair of members is compared in the methods that have both. The methods disagree on it if two put it in opposite orders, each by more than any stated margin, and it's otherwise too close to tell if one is within that margin. Signs are counted likewise. A percentage is null where the mean size is within the margin. Agreement between methods doesn't show that they're right.", "quantities": [{"quantity": "the specific resistance at 300 K, in fΩ m²", "methods_and_checks": ["Landauer transmission at zero bias between perfect leads, by plane-wave DFT, with every method on one structure. The value is 1/G − (1/G₁ + 1/G₂)/2, where G₁ and G₂ are the ballistic conductances of the two leads alone. A join with foreign atoms is in the lowest form that was found with the conductors' faces free to rearrange, and not as a process would leave it. Leads of one conductor are aligned or twinned, so their clean join has no ordinary grain boundary and little or no resistance, whereas two conductors' has its own. Its values can differ twofold between nearly tied forms, or between repeats. This method missed its lab check. On sharp joins of 27 pairs of elemental metals, the main method differed from the resistances measured in cold, mostly sputtered multilayers by a factor of 1.8 on average, with 16 too high, and several off by over threefold. A magnet counted by a quarter of the sum of its two spins' resistances. Without the 4 pairs that mix most in those samples the mean factor was 1.6. Where two pairs' measurements differ by over 75%, it ordered them rightly 83% of the time. Through a layer of h-BN it was many orders of magnitude under the one measurement, whose transferred sheet may not have been in clean contact. We found no usable measurement for a conducting liner, a residue or a compound's join."], "members": [{"member": "about 3 C atoms per nm²", "note": "It has 3.4 per nm². From the bottom up, the repeat's layers of atoms around the C are 6 Si + 3 Ti / 6 Si + 3 Ti / 1 C / 1 C / 6 Si + 3 Ti / 6 Si + 3 Ti, with 2.2, 0.9, 0.5, 0.9 and 2.2 Å between their mean heights. The plane there that the fewest bonds between the leads' atoms cross has 71% as many as in the lower crystal, counting a bond as fading from 2.62 to 2.93 Å. Other forms, in r²SCAN: 1.44 (0.05 J/m² higher) and 2.49 (0.10 J/m² higher).", "r²SCAN": 1.42, "PBEsol": 1.44, "LAK": 1.39}, {"member": "about 7.5 C atoms per nm²", "note": "It has 6.8 per nm². From the bottom up, the repeat's layers of atoms around the C are 6 Si + 3 Ti / 6 Si + 3 Ti / 3 C / 1 C / 6 Si + 3 Ti / 6 Si + 3 Ti, with 2.2, 0.9, 0.7, 0.9 and 2.2 Å between their mean heights. The plane there that the fewest bonds between the leads' atoms cross has 7% as many as in the lower crystal, counting a bond as fading from 2.62 to 2.93 Å. Other forms, in r²SCAN: 3.74 (0.00 J/m² higher) and 2.25 (0.04 J/m² higher).", "r²SCAN": 2.9, "PBEsol": 2.8, "LAK": 2.88}, {"member": "about 12 C atoms per nm²", "note": "It has 11.9 per nm². From the bottom up, the repeat's layers of atoms around the C are 6 Si + 3 Ti / 6 Si + 3 Ti / 3 C / 3 C / 6 Si + 3 Ti / 1 C / 6 Si + 3 Ti / 6 Si + 3 Ti, with 2.2, 0.9, 0.8, 0.9, 1.1, 1.2 and 2.1 Å between their mean heights. The plane there that the fewest bonds between the leads' atoms cross has 2% as many as in the lower crystal, counting a bond as fading from 2.62 to 2.93 Å. Other forms, in r²SCAN: 2.33 (0.11 J/m² higher).", "r²SCAN": 2.49, "PBEsol": 2.48, "LAK": 2.47}], "agreement": {"margin": 0.02, "all methods": {"on_each_member's_sign": {"agree": 3, "disagree": 0}, "on_each_pair's_order": {"agree": 3, "disagree": 0}}, "PBEsol against r²SCAN": {"on_each_member's_sign": {"agree": 3, "disagree": 0}, "on_each_pair's_order": {"agree": 3, "disagree": 0}, "mean_difference": -0.03, "mean_absolute_difference_as_percent_of_the_mean_size": 1.9, "mean_absolute_difference_in_changes_between_members_as_percent_of_their_mean_size": 8.1}, "LAK against r²SCAN": {"on_each_member's_sign": {"agree": 3, "disagree": 0}, "on_each_pair's_order": {"agree": 3, "disagree": 0}, "mean_difference": -0.0233, "mean_absolute_difference_as_percent_of_the_mean_size": 1.0, "mean_absolute_difference_in_changes_between_members_as_percent_of_their_mean_size": 0.7}}}, {"quantity": "the least work of separation that was found, with the foreign atoms free to take either face, in J/m²", "methods_and_checks": ["Plane-wave DFT, at 0 K, with the other methods as single points. A join with foreign atoms is in the lowest form that was found with the conductors' faces free to rearrange, and not as a process would leave it. Leads of one conductor are aligned or twinned, so their clean join has no ordinary grain boundary and little or no resistance, whereas two conductors' has its own. Its values can differ twofold between nearly tied forms, or between repeats. The work of separation is the least that was found for a cut at the join, with the foreign atoms free to take any place on either face, so a fast crack may need more. The leads' atoms only relax after each such move, though that can rebuild a face. None comes from or goes to the bulk on parting, so the faces keep any vacancies of the join. Works of adhesion missed our lab check, on 12 similar pairs, nearly all with Cu. Clean cells at 0 K differed from the measurements, most of which were made hot, by 99% of their size on average (10 too high)."], "members": [{"member": "about 3 C atoms per nm²", "note": "It has 3.4 per nm². From the bottom up, the repeat's layers of atoms around the C are 6 Si + 3 Ti / 6 Si + 3 Ti / 1 C / 1 C / 6 Si + 3 Ti / 6 Si + 3 Ti, with 2.2, 0.9, 0.5, 0.9 and 2.2 Å between their mean heights. The plane there that the fewest bonds between the leads' atoms cross has 71% as many as in the lower crystal, counting a bond as fading from 2.62 to 2.93 Å.", "r²SCAN": 2.85, "PBEsol": 3.23, "RPBE": 2.41}, {"member": "about 7.5 C atoms per nm²", "note": "It has 6.8 per nm². From the bottom up, the repeat's layers of atoms around the C are 6 Si + 3 Ti / 6 Si + 3 Ti / 3 C / 1 C / 6 Si + 3 Ti / 6 Si + 3 Ti, with 2.2, 0.9, 0.7, 0.9 and 2.2 Å between their mean heights. The plane there that the fewest bonds between the leads' atoms cross has 7% as many as in the lower crystal, counting a bond as fading from 2.62 to 2.93 Å.", "r²SCAN": 2.08, "PBEsol": 2.46, "RPBE": 1.69}, {"member": "about 12 C atoms per nm²", "note": "It has 11.9 per nm². From the bottom up, the repeat's layers of atoms around the C are 6 Si + 3 Ti / 6 Si + 3 Ti / 3 C / 3 C / 6 Si + 3 Ti / 1 C / 6 Si + 3 Ti / 6 Si + 3 Ti, with 2.2, 0.9, 0.8, 0.9, 1.1, 1.2 and 2.1 Å between their mean heights. The plane there that the fewest bonds between the leads' atoms cross has 2% as many as in the lower crystal, counting a bond as fading from 2.62 to 2.93 Å. On parting, 1 Si of the leads moved by over 1 Å (up to 1.4), and the work includes whatever that rebuilding gains.", "r²SCAN": 2.56, "PBEsol": 3.07, "RPBE": 2.03}], "agreement": {"margin": 0.05, "all methods": {"on_each_member's_sign": {"agree": 3, "disagree": 0}, "on_each_pair's_order": {"agree": 3, "disagree": 0}}, "PBEsol against r²SCAN": {"on_each_member's_sign": {"agree": 3, "disagree": 0}, "on_each_pair's_order": {"agree": 3, "disagree": 0}, "mean_difference": 0.423, "mean_absolute_difference_as_percent_of_the_mean_size": 17.0, "mean_absolute_difference_in_changes_between_members_as_percent_of_their_mean_size": 16.9}, "RPBE against r²SCAN": {"on_each_member's_sign": {"agree": 3, "disagree": 0}, "on_each_pair's_order": {"agree": 3, "disagree": 0}, "mean_difference": -0.453, "mean_absolute_difference_as_percent_of_the_mean_size": 18.2, "mean_absolute_difference_in_changes_between_members_as_percent_of_their_mean_size": 18.2}}}]}